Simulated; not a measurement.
{"formula": "Ce2Fe12P7", "space_group": "P-6", "property": "magnetic moments under pressure", "method": {"name": "r²SCAN, from cells of slightly less and more volume with the shape and atoms relaxed, at 0 K", "program": "dft", "known_error": "In our tests of r²SCAN on three strongly magnetic metals, the net moment's fall with pressure was within 12% of the measured one in two of them, but three times too small in YFe₂, and in 29 crystals whose d ln m/d ln V was 1 or more, another meta-GGA found no magnetic order in half, and typically differed by a factor of two in the rest."}, "notes": ["The remaining notes are on the crystal's structure and ground state.", "r²SCAN leaves the 4f electron of trivalent Ce at the Fermi level, which can make an insulator a metal. A partly filled 4f shell has several states in r²SCAN, and a calculation can end in one that is up to 0.1 eV per atom above the lowest. r²SCAN puts the magnetic metals Cr, Fe and Co too low in energy beside many of their compounds, so one that has been made can seem unstable, most of all where that element is among its competing phases.", "r²SCAN can give a metal moments that are too large, or that the real one lacks, and can choose the wrong order."], "caution": "The crystal's structure or ground state is in some doubt; see the notes after the results.", "values": {"log_moment_slope_with_log_volume": 4.22, "hydrostatic_bulk_modulus_GPa": 141}, "structure": {"cell": {"a": 8.994, "c": 3.74}, "sites": [["Ce", "1a", 0, 0, 0], ["Ce", "1d", "1/3", "2/3", 0.5], ["Fe", "3j", 0.0888, 0.3937, 0], ["Fe", "3j", 0.3893, 0.2084, 0], ["Fe", "3k", 0.0471, 0.7649, 0.5], ["Fe", "3k", 0.5517, 0.1209, 0.5], ["P", "1e", "2/3", "1/3", 0], ["P", "3j", 0.0781, 0.6425, 0], ["P", "3k", 0.2647, 0.0399, 0.5]], "relaxed_in": "r²SCAN", "starting_structure": "a calculated one from the Materials Project"}, "ground_state": {"method": "r²SCAN", "program": "dft", "energy_above_hull_meV_per_atom": 38, "magnetic_order": "ferrimagnetic", "kind_of_order_is_decided_in_this_method": false}, "notes_on_the_results": {"notes": ["With 2% less and more volume (steps of 0.02 in ln V), and the shape and atoms relaxed, in the same magnetic order, the pressure changes by +3.07 and −2.56 GPa, which is a bulk modulus of 141 GPa. Each 1% of volume changes a by 0.29% and c by 0.41%.", "The integral of the spin density's size, which is 0.96 μB per atom, changes by −7.51% when squeezed and by +9.38% when stretched, so d ln m/d ln V is 4.22. The net moment changes by +0.007 and −0.033 μB per formula unit.", "The remaining notes are on the crystal's structure and ground state.", "The magnetic order is undecided, since the lowest states are too close to rank with confidence."]}, "run_times": {"this_property": ["r²SCAN relaxation in a fixed cell, 5 runs (21 atoms, 468 k-points, spin-polarised): from 6.9 min (2 steps) to 15 min (5 steps) on 16 vCPUs (AMD EPYC), summing to 50 min."]}}